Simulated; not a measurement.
{"formula": "Sr8NiZn2", "space_group": "C2/m", "property": "magnetic moments under pressure", "method": {"name": "r²SCAN+rVV10, from cells of slightly less and more volume with the shape and atoms relaxed, at 0 K", "program": "dft", "known_error": "In our tests of r²SCAN on three strongly magnetic metals, the net moment's fall with pressure was within 12% of the measured one in two of them, but three times too small in YFe₂, and in 29 crystals whose d ln m/d ln V was 1 or more, another meta-GGA found no magnetic order in half, and typically differed by a factor of two in the rest."}, "notes": ["Its molecules, chains or layers are only weakly bound to one another, so the modulus, and any slope per GPa, is rough.", "The remaining notes are on the crystal's structure and ground state.", "r²SCAN+rVV10 can give a metal moments that are too large, or that the real one lacks, and can choose the wrong order."], "caution": "Some of these results are doubtful; see the notes after them.", "structure": {"cell": {"a": 14.694, "b": 8.009, "c": 8.064, "beta": 91.31}, "sites": [["Sr", "4i", 0.1967, 0, 0.1135], ["Sr", "4i", 0.2953, 0, 0.6084], ["Sr", "8j", 0.0424, 0.2488, 0.7575], ["Ni", "2a", 0, 0, 0], ["Zn", "4i", 0.0877, 0, 0.4567]], "relaxed_in": "r²SCAN+rVV10", "starting_structure": "a calculated one from the Alexandria database"}, "values": {"log_moment_slope_with_log_volume": -0.35, "hydrostatic_bulk_modulus_GPa": 14.5}, "ground_state": {"method": "r²SCAN+rVV10", "program": "dft", "energy_above_hull_meV_per_atom": 101, "magnetic_order": "ferromagnetic", "kind_of_order_is_decided_in_this_method": false}, "notes_on_the_results": {"notes": ["With 2% less and more volume (steps of 0.02 in ln V), and the shape and atoms relaxed, in the same magnetic order, the pressure changes by +0.30 and −0.28 GPa, which is a bulk modulus of 14.5 GPa. Each 1% of volume changes a by 0.23%, b by 0.38% and c by 0.39%, and the angles too.", "The integral of the spin density's size, which is 0.26 μB per atom, changes by +0.69% when squeezed and by −0.71% when stretched, so d ln m/d ln V is −0.35. The net moment changes by −0.021 and +0.017 μB per formula unit.", "Its elastic constants didn't settle whether the structure is mechanically stable, and these results are for it with its symmetry kept.", "The remaining notes are on the crystal's structure and ground state.", "The magnetic order is undecided, since no order with opposed spins was tried."]}, "run_times": {"this_property": ["r²SCAN+rVV10 relaxation in a fixed cell, 9 runs (11 atoms, 200 k-points, spin-polarised): from 63 s (2 steps) to 6.5 min (3 steps) on 16 vCPUs, summing to 31 min."]}}